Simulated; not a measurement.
{"step": "CH3C(CH)CHC(CH2)CH3* + O* → CH3C(C)CHC(CH2)CH3* + OH*", "face": "Ru(0001)", "about": "Part of a network of reactions for the thermal atomic layer deposition of Ru on itself. The slab was cut from the crystal at rev-vdW-DF2's lattice (a = 2.711, c = 4.276 Å), and is 6.4 Å thick, with its lowest 50% of atoms held. In rev-vdW-DF2's tests of this slab with Cl, CO and an adatom, a finer k-mesh than the energies' moved an energy of adsorption by up to 0.01 eV (0.5%), a wider cell (where the site was the same) by 0.01 eV (0.6%), and more held layers by 0.07 eV (3.3%), where the percentages are of those energies' mean size.", "method": "Plane-wave PAW DFT in our DFT code. rev-vdW-DF2 made the structures and vibrations, from starts that learned potentials proposed, and r²SCAN+rVV10, optB88-vdW and RPBE are single points on those structures. optB88-vdW is close kin to rev-vdW-DF2, so their agreement shows little, and RPBE has no dispersion, so it binds large fragments too weakly. A star marks what is adsorbed. Each fragment is alone in its cell on a clean face, where a film that grows is crowded and rough. Energies are electronic, with no zero-point energy unless they say so. The slab is Ru64, with its lowest 32 atoms held, in a cell of 1.02 nm² by 25 Å, with a dipole correction. Its k-mesh is 2×2 shifted for structures and 3×3 shifted for energies, which are extrapolated from a Gaussian smearing of 0.2 eV. Each energy had a search for lower electronic states. rev-vdW-DF2's also tested for a magnet, and the other methods have spin only where it found one. Wavenumbers are with the slab held still, so by the reduced mass the stretch of a bond to one of its atoms is too low, by up to about half where that atom is much the lighter. Reactants and products are each at their lowest found, and apart, from runs that aren't among those timed here. Atoms count as bonded within 1.22 times the sum of their covalent radii plus 0.1 Å, and hollows of different stacking aren't told apart.", "search": "The learned potential PET-MAD began 18 scans and 40 guesses with the bonds half made, and refined the lowest, which it also tried at 24 other places. Another learned potential climbed from 32 copies of the lowest tops. DFT tried 2 of the lowest paths, and a lower one may exist. Moves between sites and conformers are taken to be faster than the step. One calculator jumped between all these structures, which is the likely cause of any warning on its trajectory's energy.", "known_errors": ["Against 15 barriers of small molecules on Ru, Rh, Ir and NiAl, derived from measurements (three are those of functionals that match molecular beams, one of them RPBE), the mean absolute error was 0.41 eV (46% of the mean size) in rev-vdW-DF2, 0.50 (55%) in r²SCAN+rVV10, 0.35 (39%) in optB88-vdW and 0.16 (18%) in RPBE. On average rev-vdW-DF2 put the 7 from the gas 0.56 eV (77%) too low, the 5 splittings on the surface 0.29 eV (31%) too low and the 3 recombinations 0.28 eV (22%) too high. In rev-vdW-DF2, 29 differences between them of over 0.2 eV (0.87 on average) were 58% off, and 86% had the right sign. So rev-vdW-DF2 missed our pass mark (0.2 eV and 25%, with differences under 50% off and 85% right in sign). RPBE met it. Trends between faces are barely tested. No measured case had a halogen, a precursor or a large ligand, or was on Mo or a silicide.", "A random 162 steps were searched again on PET-MAD alone, about three times as hard and from another seed. In rev-vdW-DF2 its top was over 0.1 eV lower (about 14% of a typical barrier) in 24, and that much higher in 11. Only 10 of the lower ones were converged saddles that lead to the products, and those were at most 0.5 eV lower.", "As a test of the program alone, VASP made r²SCAN+rVV10 single points on the same structures for 1099 steps of smaller fragments without spin. Its barriers differed from our DFT code's by a mean 0.004 eV (0.6% of their mean size), and by at most 0.03."], "outcome": "The top is a saddle that was converged on DFT's forces, with a negative curvature along its mode. DFT relaxations from its two sides gave the structures before and after it. Those could stop at 0.05 eV/Å, so either may be a shelf and no true minimum.", "top_above_the_reactants_eV": {"rev-vdW-DF2": 1.4, "r²SCAN+rVV10": 1.53, "optB88-vdW": 1.43, "RPBE": 1.39, "range": "0.14 eV, 10% of their mean size (0.13 eV without RPBE)"}, "reaction_energy_eV": {"rev-vdW-DF2": 0.31, "r²SCAN+rVV10": 0.34, "optB88-vdW": 0.3, "RPBE": 0.26, "range": "0.08 eV, 26% of their mean size (0.04 eV without RPBE)", "signs": "agree"}, "rates": {"about": "By transition-state theory, at kT/h over the highest in free energy of the top and the two sides, with no tunnelling, diffusion or count of equivalent paths. Where two fragments meet, a constant is per site, and is to be multiplied by both coverages. The adsorbate's atoms vibrate harmonically on a rigid slab, with imaginary modes and those under 50 cm⁻¹ raised to that, which understates the entropy of what is loosely bound.", "°C": [200, 300, 400], "forward": {"rev-vdW-DF2_zero_point_change_to_the_top_eV": -0.12, "rev-vdW-DF2_prefactor_over_the_top_at_300_°C_per_s": "1.5e+13", "log10_rate_constant_per_s": {"rev-vdW-DF2": [-0.5, 1.9, 3.7], "r²SCAN+rVV10": [-1.9, 0.8, 2.7], "optB88-vdW": [-0.9, 1.7, 3.4], "RPBE": [-0.4, 2.0, 3.7], "range": [1.5, 1.2, 1.0], "range_without_RPBE": [1.4, 1.1, 1.0]}}, "backward": {"rev-vdW-DF2_zero_point_change_to_the_top_eV": -0.13, "rev-vdW-DF2_prefactor_over_the_top_at_300_°C_per_s": "4.1e+12", "log10_rate_constant_per_s": {"rev-vdW-DF2": [2.4, 4.2, 5.4], "r²SCAN+rVV10": [1.3, 3.3, 4.7], "optB88-vdW": [1.9, 3.8, 5.1], "RPBE": [2.0, 3.8, 5.2], "range": [1.1, 0.9, 0.7], "range_without_RPBE": [1.1, 0.9, 0.7]}}}, "in_rev-vdW-DF2": {"apart": {"CH3C(CH)CHC(CH2)CH3*": "C to 3 Ru; H to 1 Ru (×2); C to 1 Ru (×3); C to 2 Ru", "O*": "O to 3 Ru", "CH3C(C)CHC(CH2)CH3*": "C to 3 Ru; C to 1 Ru (×3); C to 2 Ru; H to 1 Ru", "OH*": "O to 3 Ru"}, "along_the_path": {"before": {"eV_against_the_top_on_the_structures_mesh": -1.06, "parting_C1–H2_Å": 1.12, "forming_H2–O18_Å": 2.31, "bonded": "C to 3 Ru; C to 1 Ru (×3); C to 2 Ru; H to 1 Ru; O to 3 Ru"}, "top": {"eV_against_the_top_on_the_structures_mesh": 0.0, "parting_C1–H2_Å": 1.49, "forming_H2–O18_Å": 1.29, "bonded": "C to 3 Ru; H to 1 Ru (×2); C to 1 Ru (×3); C to 2 Ru; O to 3 Ru"}, "after": {"eV_against_the_top_on_the_structures_mesh": -0.96, "parting_C1–H2_Å": 4.22, "forming_H2–O18_Å": 0.97, "bonded": "C to 3 Ru; C to 1 Ru (×3); C to 2 Ru; H to 1 Ru; O to 3 Ru"}}, "at_the_top": {"bonds_to_the_slab_Å": {"C1–Ru(s)": [2.02, 2.09, 2.13], "H2–Ru(s)": [1.91], "C3–Ru(s)": [2.19], "C8–Ru(s)": [2.46], "C10–Ru(s)": [2.2], "C11–Ru(s)": [2.19, 2.33], "H13–Ru(s)": [1.95], "O18–Ru(s)": [2.04, 2.15, 2.18]}, "own_bonds_Å": {"C1–C3": 1.44, "C3–C4": 1.51, "C3–C8": 1.46, "C8–C10": 1.43, "C10–C11": 1.5, "C11–H13": 1.16, "C10–C14": 1.51}, "bader_charge_e": -1.41, "bader_charges_e": {"C1": -0.56, "C3": -0.07, "C4": 0.03, "C8": -0.1, "C10": -0.07, "C11": -0.23, "C14": 0.02, "O18": -0.93}, "work_function_eV": {"clean": 5.3, "with_it": 4.31}, "d_band_centre_of_the_bonded_atoms_when_clean_eV": -1.46, "largest_move_of_a_slab_atom_Å": 0.2, "wavenumbers_cm-1": "1590i 97 138 142 179 217 231 250 260 274 279 304 338 389 431 441 449 487 534 562 604 638 805 813 867 889 955 958 988 1003 1013 1078 1136 1190 1273 1297 1346 1350 1397 1405 1410 1415 1416 1427 1431 2350 2876 2907 2910 2925 2971 2997 2998 3024", "structure_Å": "C1 0.00 0.00 1.37; H2 -1.44 -0.09 1.77; C3 1.11 -0.45 2.16; C4 1.02 -1.60 3.14; H5 0.23 -2.30 2.84; H6 0.78 -1.22 4.15; H7 1.97 -2.15 3.19; C8 2.27 0.44 2.26; H9 3.16 -0.01 2.72; C10 2.24 1.86 2.20; C11 0.95 2.56 1.91; H12 0.16 2.49 2.67; H13 1.15 3.71 1.94; C14 3.28 2.61 3.01; H15 2.91 2.75 4.05; H16 3.47 3.62 2.60; H17 4.24 2.07 3.05; O18 -2.68 0.06 1.45; Ru(s) -1.32 -0.91 0.04; Ru(s) 1.40 -0.88 0.03; Ru(s) 0.06 1.61 0.15; Ru(s) 2.79 1.48 0.10; Ru(s) 1.37 3.85 0.01; Ru(s) -4.04 -0.86 0.07; Ru(s) -2.70 1.57 0.06"}}, "run_times": ["a search for a fragment's poses with the learned potential PET-MAD (81 atoms): 289 s on 16 vCPUs (AMD EPYC).", "a search for a step's saddles with the learned potential PET-MAD (82 atoms): 1,305 s on 16 vCPUs (AMD EPYC).", "rev-vdW-DF2 search for a saddle and its ends in our DFT code, with the learned potential PET-MAD choosing the steps (82 atoms): 522 s on 16 vCPUs (AMD EPYC).", "rev-vdW-DF2 relaxation of a slab in our DFT code (64 atoms): 29 s on 16 vCPUs (AMD EPYC).", "rev-vdW-DF2 single point on a slab in our DFT code, with a search for lower electronic states, 3 runs (64 to 82 atoms): 18 to 319 s each on 16 vCPUs (AMD EPYC).", "r²SCAN+rVV10 single point on a slab in our DFT code, with a search for lower electronic states, 2 runs (64 to 82 atoms): 115 to 185 s each on 16 vCPUs (AMD EPYC).", "optB88-vdW single point on a slab in our DFT code, with a search for lower electronic states, 2 runs (64 to 82 atoms): 35 to 44 s each on 16 vCPUs (AMD EPYC).", "RPBE single point on a slab in our DFT code, with a search for lower electronic states, 2 runs (64 to 82 atoms): 31 to 40 s each on 16 vCPUs (AMD EPYC).", "searches for saddles and their ends with a learned potential, and not DFT (82 atoms): 16 s on one shared H100.", "rev-vdW-DF2 force constants of an adsorbate by finite differences in our DFT code, 3 runs (82 atoms): 503 to 615 s each on 16 vCPUs (AMD EPYC)."]}